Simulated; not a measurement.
{"formula": "La6Ir4Ag", "space_group": "Cmcm", "property": "electric field gradients and quadrupole couplings", "method": {"name": "r²SCAN", "program": "dft", "known_error": "These runs use's own PAW data, which differ from the ground state's."}, "notes": ["The gradients are for atoms at rest. Vzz is the tensor's principal value of largest size. A coupling is the size of eQVzz/h, for the isotope's tabulated quadrupole moment Q (Stone, IAEA, INDC(NDS)-0833, 2021). A site's number counts its element's sites in the structure's order.", "Spin–orbit coupling is left out, which can move the gradients at and beside Ir. In our tests it moved some heavy elements' by next to nothing, and Bi's in Bi₂Se₃ by over half."], "caution": "Some of these results are doubtful; see the notes after them.", "structure": {"cell": {"a": 4.229, "b": 13.946, "c": 21.217}, "sites": [["La", "4a", 0, 0, 0], ["La", "4c", 0, 0.171, 0.25], ["La", "8f", 0, 0.2674, 0.5824], ["La", "8f", 0, 0.4648, 0.1539], ["Ir", "8f", 0, 0.0997, 0.1308], ["Ir", "8f", 0, 0.3641, 0.044], ["Ag", "4c", 0, 0.847, 0.25]], "relaxed_in": "r²SCAN", "starting_structure": "a calculated one from the Alexandria database"}, "values": {"sites": {"La1": {"Vzz_1e21_V_per_m2": 1.19, "asymmetry": 0.36, "isotope": "139La", "quadrupole_coupling_size_MHz": 5.92, "highest_NQR_line_MHz": 1.25}, "La2": {"Vzz_1e21_V_per_m2": -4.61, "asymmetry": 0.4, "isotope": "139La", "quadrupole_coupling_size_MHz": 23.0, "highest_NQR_line_MHz": 4.84}, "La3": {"Vzz_1e21_V_per_m2": 5.1, "asymmetry": 0.14, "isotope": "139La", "quadrupole_coupling_size_MHz": 25.4, "highest_NQR_line_MHz": 5.43}, "La4": {"Vzz_1e21_V_per_m2": 6.48, "asymmetry": 0.16, "isotope": "139La", "quadrupole_coupling_size_MHz": 32.3, "highest_NQR_line_MHz": 6.89}, "Ir1": {"Vzz_1e21_V_per_m2": 4.72, "asymmetry": 0.39, "Vzz_axis": "at 13° to its shortest bond (to La)", "isotope": "191Ir", "quadrupole_coupling_size_MHz": 93.2, "highest_NQR_line_MHz": 47.7}, "Ir2": {"Vzz_1e21_V_per_m2": 8.33, "asymmetry": 0.34, "Vzz_axis": "towards a neighbouring La", "isotope": "191Ir", "quadrupole_coupling_size_MHz": 164, "highest_NQR_line_MHz": 83.7}, "Ag": {"Vzz_1e21_V_per_m2": 0.82, "asymmetry": 0.47}}}, "ground_state": {"method": "r²SCAN", "program": "dft", "energy_above_hull_meV_per_atom": 45, "magnetic_order": "none"}, "notes_on_the_results": {"notes": ["By Löwdin's projections in the DFT code, Ir1's d orbitals hold 8.18 electrons, and dxy + dx²−y² − (dxz + dyz)/2 − dz² is +0.04, with z along the axis of Vzz; Ir2's d orbitals hold 8.20 electrons, and dxy + dx²−y² − (dxz + dyz)/2 − dz² is +0.08, with z along the axis of Vzz. These counts move charge from anions to cations, so they compare only between sites with like neighbours, and to about 0.03 electron. A positive imbalance makes Vzz more positive, but uneven p orbitals, which aren't counted, often outweigh it.", "The gradient at Ir1 and Ir2 is less sure than the known error says.", "At La1, La2, La3, La4 and Ag, a coarser mesh of k-points may change the gradient by up to a quarter, or by 0.04 × 10²¹ V/m² where it is small."]}, "run_times": {"this_property": ["r²SCAN single point with electric field gradients (22 atoms, 300 k-points): 68 s on 16 vCPUs (Intel Xeon).", "r²SCAN single point with electric field gradients on a coarser k-mesh as a check (22 atoms, 160 k-points): 1.7 min on 4 vCPUs (Intel Xeon).", "r²SCAN single point (22 atoms, 160 k-points): 1.8 min on 16 vCPUs (Intel Xeon).", "Together these used 53 vCPU-minutes."]}}